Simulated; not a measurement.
{"formula": "CaAgSeBr", "space_group": "R-3m", "property": "relaxed structure and formation energy", "method": {"name": "r²SCAN+rVV10", "program": "dft", "known_error": "On layered crystals in our tests, it missed measured formation enthalpies by 0.08 eV per atom and volumes by 1.9% on average. Its competing phases and elements may have used any of our builds. Put on one zero, their energies agreed within 0.13 meV per atom in nine of ten, but about one magnetic run in fifty ended in another state."}, "notes": ["A learned potential took the relaxation's first steps, and DFT finished it. No distortion of lower symmetry was looked for, except any that an order of spins or orbitals brings, so the crystal may be unstable against one.", "The hull is built from a list of measured and predicted phases of these elements, in the same method. Most of those were relaxed by a learned potential and then loosely by DFT, which in a few left the potential's cell as it was.", "In our tests the cohesive energies of 22 transition metals missed by 0.4 eV per atom on average, and a compound carries its elements' errors in proportion.", "Our list of phases has no other structure of this formula, so none was compared.", "r²SCAN+rVV10 puts Cu's and Ag's filled d levels too high, so such a compound's gap is typically 0.6 to 1.1 eV too narrow, and can close."], "structure": {"cell": {"a": 4.285, "c": 39.713}, "sites": [["Ag", "6c", 0, 0, 0.1865], ["Ca", "6c", 0, 0, 0.4102], ["Se", "6c", 0, 0, 0.1174], ["Br", "6c", 0, 0, 0.2947]], "relaxed_in": "r²SCAN+rVV10", "before_relaxation": {"source": "a calculated one from the Alexandria database", "space_group": "R-3m", "cell": {"a": 4.352, "c": 41.255}, "sites": [["Ag", "6c", 0, 0, 0.1868], ["Ca", "6c", 0, 0, 0.4131], ["Se", "6c", 0, 0, 0.1191], ["Br", "6c", 0, 0, 0.2904]]}}, "values": {"formation_energy_eV_per_atom": -1.473, "energy_above_hull_meV_per_atom": 20, "cohesive_energy_eV_per_atom": 3.86, "band_gap_eV": 2.07, "gap_is_direct": true, "least_direct_gap_eV": 2.07, "density_g_per_cm3": 4.84, "volume_Å3_per_atom": 26.31, "magnetic_order": "none", "dimensions_of_bonding": 2, "is_polar": false, "nearest_neighbours_Å": {"Ag–Se": 2.74, "Ca–Br": 2.9}, "neighbours": {"Ag": "4 Se at 2.74 Å and 3 Ag at 2.93 Å [AgSe₄ tetrahedron, angles 103 to 115°]", "Ca": "3 Br at 2.90 Å and 3 Se at 2.95 Å [CaBr₃Se₃ octahedron, angles 86 to 95°]", "Se": "4 Ag at 2.74 Å and 3 Ca at 2.95 Å", "Br": "3 Ca at 2.90 Å"}, "shortest_distances_of_other_pairs_Å": {"Ag–Ca": 3.72}, "lowest_mixture_of_other_formulas": [{"formula": "Ag2Se", "space_group": "P2_12_12_1", "share_of_atoms": 0.375, "formation_energy_eV_per_atom": -0.125, "structure_is_from": "the Materials Project"}, {"formula": "CaBr2", "space_group": "R-3m", "share_of_atoms": 0.375, "formation_energy_eV_per_atom": -2.298, "structure_is_from": "Alexandria"}, {"formula": "CaSe", "space_group": "Fm-3m", "share_of_atoms": 0.25, "formation_energy_eV_per_atom": -2.337, "structure_is_from": "the Materials Project"}], "energy_above_that_mixture_meV_per_atom": 20}, "notes_on_the_results": {"notes": ["Through its 4 Se, Ag shares edges with 3 Ag and 3 Ca, and corners with 6 Ag (Ag–Se–Ag 103°) and 6 Ca. Through its 3 Se and 3 Br, Ca shares edges with 3 Ag and 6 Ca, and corners with 6 Ag.", "The strongest bonds, judged by their lengths, form layers, and the shortest contact between those is Br–Br at 3.94 Å.", "The formation energy is relative to fcc Ag, fcc Ca, trigonal Se and solid Br₂.", "The CaBr₂ in the mixture lies 7 meV per atom below a measured form, which is in space group Pnnm (COD 4031227).", "No moments survive from a start with parallel spins.", "The band gap is direct, at Γ."]}, "run_times": {"relaxation_and_ground_state": ["The learned potential PET-MAD, first guess at the structure, which DFT may not use (8 atoms): 11 s on 4 vCPUs (AMD EPYC).", "r²SCAN+rVV10 single point (8 atoms, 49 k-points, spin-polarised): 9 s on 4 vCPUs (Intel Xeon).", "r²SCAN+rVV10 relaxation (8 atoms, 49 k-points, 7 steps): 9 s on 4 vCPUs (AMD EPYC).", "r²SCAN+rVV10 relaxation (8 atoms, 196 k-points, 2 steps): 5 s on 16 vCPUs (Intel Xeon).", "r²SCAN+rVV10 single point with band energies, 2 runs (8 atoms, 64 k-points): 7 s (bands at 48 k-points) and 7 s (bands at 3 k-points) on 4 vCPUs.", "Together these used 4.2 vCPU-minutes."]}}